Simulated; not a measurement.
{"formula": "SrAlO(BO3)", "space_group": "Pccn", "property": "Bader charges", "method": {"name": "r²SCAN, with Bader's analysis of the density", "program": "our DFT code", "known_error": "In our tests on over 100 crystals, our DFT code's and VASP's mean charges of an element differed by 0.01 e in the median, and by about 0.3 e at most, in perchlorates, where our DFT code's match a calculation with all the electrons."}, "notes": ["Sites are numbered by element in the order of the structure's list, and are given only where an element's atoms differ by 0.05 e or more.", "A Bader charge is not an oxidation state: in a salt it's usually smaller, and in an alloy it also counts how the atoms share the space.", "Our own script averages the atoms' charges, and gives any maximum of the density on a bond between two like atoms of a non-metal or metalloid to those atoms.", "The remaining notes are on the crystal's structure and ground state.", "The gap in r²SCAN is typically 20 to 30% too narrow, by our tests."], "caution": "The crystal's structure or ground state is in some doubt; see the notes after the results.", "structure": {"cell": {"a": 8.894, "b": 14.256, "c": 5.799}, "sites": [["Sr", "8e", 0.081, 0.1508, 0.2102], ["Al", "8e", 0.2091, 0.5712, 0.6282], ["B", "8e", 0.0977, 0.0873, 0.7136], ["O", "8e", 0.0262, 0.5384, 0.7188], ["O", "8e", 0.1164, 0.1801, 0.7629], ["O", "8e", 0.1965, 0.6244, 0.3571], ["O", "8e", 0.2093, 0.0429, 0.5856]], "relaxed_in": "r²SCAN", "starting_structure": "a calculated one from the Materials Project"}, "values": {"mean_charges_e": {"Sr": 1.67, "Al": 2.57, "B": 2.4, "O": -1.66}, "charges_of_unlike_sites_e": {"O1": -1.67, "O2": -1.62, "O3": -1.69, "O4": -1.66}, "mean_basin_volumes_Å3": {"Sr": 17.7, "Al": 3.6, "B": 1.5, "O": 17.0}}, "ground_state": {"method": "r²SCAN", "program": "our DFT code", "energy_above_hull_meV_per_atom": 70, "magnetic_order": "none"}, "notes_on_the_results": {"notes": ["The remaining notes are on the crystal's structure and ground state.", "The crystal's relaxation moved far from the starting structure.", "Another structure of this formula, one from OQMD in space group Pccn too but with its atoms arranged differently, lies 69 meV per atom below the crystal."]}, "run_times": {"this_property": ["Our DFT code, r²SCAN single point with Bader charges (56 atoms, 60 k-points): 48 s on 16 vCPUs (AMD EPYC)."]}}